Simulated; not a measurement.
{"material": "amorphous SiO₂/largely crystalline HfO₂ with an oxide layer of 75% Y and 25% W", "family": "dipole layers between amorphous silica and largely crystalline hafnia", "design": {"dopant": "Y", "codopant": "W", "share": 25}, "added_cations_1e14_per_cm2": {"W": 1.81, "Y": 5.44}, "method": "Learned potentials made this structure. NEP89 quenched the two films, and PET-MAD relaxed them, and then, with every mass set to 25 u, melted the middle of the stack at 5000 K, held it at 3200 K for 4.5 ps, cooled it to 1400 K in 9 ps and then to 100 K, and relaxed it. r²SCAN at 500 eV (PAW, Γ point, dipole correction) then relaxed it for up to 12 steps, towards 0.12 eV/Å. Atoms tagged 0 stayed where the potentials put them, and those tagged 2 moved as one body. The undoped stacks' and crystalline oxides' values were calculated beforehand in the DFT code, with the same PAW files. A threshold shift is the vacuum step of a blank, which is the same stack with a layer of HfO₂, less this stack's.", "check_against_measurements": "This method missed its check: for six elements, differences between mean shifts were 0.32 V off, where 0.25 was allowed and predicting no change gives 0.44. That supports a large change's direction, and not its size. The other quantities are unchecked. No measured shift was compared for W. Measured with Y alone, in other stacks: −0.14 V for 0.1 nm of its oxide, and −0.22 V for 0.7 nm (Zheng et al., IEEE Transactions on Electron Devices, 2022).", "limits": "There is no silicon channel, gate metal or fixed charge, and the layer was put at the interface by hand. The potentials have no explicit long-range electrostatics. PET-MAD's energies favour large dipoles more than r²SCAN's do, so it probably exaggerates differences between layers. The slab's free faces can set its gap. The melt's height is fixed by an assumed volume for each oxide, which the added thickness mostly repeats.", "note": "This is one small glass. Its step scatters from glass to glass by 0.6 to 1.2 V, depending on the layer, so only the mean of many is a prediction. A state's shares are as the DFT code divides it among the atoms, and another division would give other shares.", "zero_of_the_shifts": "The blank only adds HfO₂ to HfO₂, which should shift nothing, yet its vacuum step lies 0.26 ± 0.05 V from that of the stack with no layer, for an unknown cause. So the zero of these shifts is unsure by about that much, and those from the blank were mostly more negative than the measured ones.", "threshold_shift_of_all_cells_V": {"mean": -0.401, "standard_error": 0.072, "cells": 128, "mean_from_the_stack_with_no_layer": -0.137}, "r2SCAN": {"vacuum_step_hafnia_less_silica_eV": -1.429, "slab_gap_eV": 2.893, "highest_filled_state_shares": {"O": 0.94, "Si": 0.0, "Hf": 0.01, "Y": 0.04, "W": 0.0}, "lowest_empty_state_shares": {"O": 0.36, "Si": 0.0, "Hf": 0.04, "Y": 0.02, "W": 0.58}, "threshold_shift_V": 0.14, "largest_force_left_eV_per_angstrom": 0.503, "dopants": {"W": {"effective_coordination_number": 5.61, "oxygen_bond_angstrom": 1.911, "share_of_its_oxygens_on_Si": 0.17, "share_of_its_oxygens_on_Hf": 0.67}, "Y": {"effective_coordination_number": 5.1, "oxygen_bond_angstrom": 2.228, "share_of_its_oxygens_on_Si": 0.28, "share_of_its_oxygens_on_Hf": 0.6}}, "Si_O_Si_bridges": 44, "oxygens_on_one_Si": 8, "O_O_bonds": 0}, "structure_from_the_learned_potentials": {"cell_angstrom": [10.5, 10.5, 29.0], "elements": "O O O Si O Si Si Si Si O O O Si O O Si O O Si O Si O O Si O Si O Si O Si O O O O O Si O O Si O Si O O O O O O Si O O O O O O O Si O Si Si Si Si O Si O O O O O Si O O O O Hf O Hf Hf O O O O O O O O O Hf Hf O O O Hf O Hf O O O O Hf O Hf O O O Hf O Hf Hf O O O O Hf Hf Hf O Hf Hf O Hf O O O Hf Hf Hf O O O Hf O Hf O O O O O O O O Hf O O O O Y O O Y W O O O O O Y W O Y O O O Y O Y O O", "tags": "10100111100101111100001100001000111111010101001000010001111010110101010022122122122221112121112222212211211121221221111211112212122111212111122211111111111111111111111", "positions_angstrom": [[4.048, 5.188, 11.986], [8.64, 5.703, 7.3], [1.986, 9.649, 8.858], [5.654, 4.928, 6.491], [6.681, 10.021, 8.6], [6.281, 1.07, 8.802], [10.371, 3.848, 11.281], [2.939, 6.052, 11.148], [1.352, 4.66, 8.952], [6.353, 4.644, 7.937], [8.553, 8.902, 7.182], [1.139, 3.313, 12.086], [1.719, 0.686, 8.282], [10.365, 0.402, 11.887], [7.69, 6.597, 12.131], [9.82, 9.646, 11.117], [5.032, 1.484, 9.73], [0.533, 8.532, 11.298], [2.967, 1.622, 5.712], [2.766, 3.223, 5.401], [8.082, 9.222, 8.68], [2.188, 3.916, 7.77], [7.661, 7.921, 9.658], [1.795, 8.382, 12.337], [8.873, 7.211, 5.153], [7.969, 4.474, 8.147], [9.904, 9.843, 5.141], [2.728, 4.519, 6.355], [9.914, 5.292, 11.845], [0.227, 0.651, 5.682], [0.451, 7.987, 6.523], [4.494, 1.259, 5.219], [9.124, 2.805, 11.46], [9.316, 9.838, 9.568], [7.956, 4.297, 9.754], [3.068, 8.468, 9.015], [1.617, 1.529, 9.627], [5.801, 8.27, 11.568], [8.563, 2.838, 5.759], [2.126, 6.804, 12.337], [8.208, 5.837, 5.73], [7.601, 1.716, 9.489], [2.876, 1.287, 7.306], [3.883, 2.487, 11.82], [8.455, 3.114, 7.373], [5.592, 3.574, 5.625], [2.331, 4.928, 10.197], [9.53, 8.482, 5.969], [0.432, 0.506, 7.298], [6.58, 5.996, 5.682], [1.726, 0.815, 5.02], [3.226, 7.283, 10.144], [4.114, 5.325, 6.616], [0.811, 6.047, 8.309], [7.326, 1.817, 5.344], [7.373, 7.913, 11.27], [6.503, 2.692, 11.586], [5.208, 1.751, 11.294], [4.643, 9.351, 11.19], [1.43, 6.865, 7.057], [7.796, 2.894, 10.588], [1.761, 5.754, 5.906], [8.816, 5.712, 12.964], [0.099, 3.929, 9.644], [8.563, 4.352, 5.074], [3.123, 9.308, 11.88], [5.712, 1.647, 7.458], [4.386, 9.305, 9.571], [5.797, 2.002, 5.887], [8.457, 9.027, 11.925], [2.737, 7.598, 7.687], [9.898, 2.016, 5.378], [8.023, 3.19, 22.166], [9.496, 10.189, 23.551], [7.979, 1.897, 16.144], [9.498, 3.189, 23.551], [1.659, 8.439, 22.448], [9.402, 8.629, 19.589], [0.292, 4.937, 23.919], [2.772, 6.689, 22.163], [9.357, 1.455, 20.146], [5.493, 6.691, 21.969], [8.351, 1.44, 23.98], [3.1, 4.939, 23.977], [8.02, 6.692, 22.167], [6.56, 1.48, 20.351], [5.285, 3.151, 19.837], [9.935, 1.578, 16.19], [0.291, 8.44, 23.922], [6.565, 8.365, 20.321], [5.492, 10.189, 21.97], [0.037, 10.296, 19.777], [1.662, 1.268, 16.416], [10.41, 6.853, 19.888], [0.246, 3.188, 21.963], [5.54, 1.439, 23.926], [2.774, 3.189, 22.163], [8.352, 8.441, 23.98], [4.246, 3.188, 23.553], [4.207, 1.377, 19.361], [6.909, 1.44, 22.455], [3.099, 1.44, 23.976], [9.682, 0.418, 17.85], [3.787, 6.574, 18.362], [6.911, 4.94, 22.453], [0.066, 3.403, 15.574], [5.237, 6.679, 19.815], [5.472, 10.135, 19.885], [0.243, 10.188, 21.964], [6.66, 4.908, 20.272], [0.244, 6.69, 21.964], [8.352, 4.942, 23.979], [1.42, 9.597, 15.689], [6.907, 8.441, 22.456], [1.661, 4.938, 22.448], [1.356, 8.402, 20.341], [2.483, 4.973, 18.505], [2.049, 3.338, 15.767], [9.177, 5.049, 20.123], [4.243, 10.189, 23.554], [4.137, 8.635, 19.72], [3.37, 3.236, 17.444], [1.434, 1.522, 20.281], [10.372, 3.216, 19.943], [1.66, 1.44, 22.447], [9.496, 6.69, 23.551], [9.177, 6.44, 18.187], [5.541, 4.939, 23.924], [1.213, 6.744, 18.381], [4.244, 6.688, 23.554], [5.495, 3.188, 21.969], [2.579, 8.268, 18.494], [1.49, 8.968, 13.797], [1.308, 4.954, 20.271], [3.098, 8.439, 23.975], [4.078, 4.707, 19.911], [0.291, 1.44, 23.919], [7.722, 8.518, 15.86], [1.112, 3.168, 18.371], [0.109, 8.215, 16.112], [2.402, 1.58, 18.421], [2.771, 10.19, 22.164], [8.02, 10.19, 22.167], [5.539, 8.439, 23.928], [2.953, 8.852, 16.638], [7.827, 8.372, 17.92], [2.826, 2.343, 14.063], [8.03, 5.024, 16.7], [7.134, 3.678, 15.316], [3.72, 3.827, 13.294], [5.187, 3.779, 14.244], [6.494, 3.491, 18.247], [10.19, 0.159, 14.92], [6.624, 6.465, 18.368], [1.759, 5.158, 16.601], [7.799, 1.5, 18.45], [7.916, 4.975, 18.613], [9.55, 6.625, 14.103], [9.085, 8.79, 14.408], [1.656, 10.163, 18.482], [6.595, 10.174, 18.286], [8.104, 4.482, 13.682], [1.775, 1.355, 11.726], [2.628, 4.804, 14.28], [10.275, 5.982, 16.19], [5.248, 0.225, 11.861], [9.006, 3.414, 18.373]]}, "structure_after_r2SCAN": {"cell_angstrom": [10.5, 10.5, 29.0], "elements": "O O O Si O Si Si Si Si O O O Si O O Si O O Si O Si O O Si O Si O Si O Si O O O O O Si O O Si O Si O O O O O O Si O O O O O O O Si O Si Si Si Si O Si O O O O O Si O O O O Hf O Hf Hf O O O O O O O O O Hf Hf O O O Hf O Hf O O O O Hf O Hf O O O Hf O Hf Hf O O O O Hf Hf Hf O Hf Hf O Hf O O O Hf Hf Hf O O O Hf O Hf O O O O O O O O Hf O O O O Y O O Y W O O O O O Y W O Y O O O Y O Y O O", "tags": "10100111100101111100001100001000111111010101001000010001111010110101010022122122122221112121112222212211211121221221111211112212122111212111122211111111111111111111111", "positions_angstrom": [[3.78, 5.1, 12.122], [8.64, 5.703, 7.3], [2.015, 9.656, 8.858], [5.654, 4.928, 6.491], [6.681, 10.021, 8.6], [6.244, 1.07, 8.822], [10.366, 3.858, 11.28], [2.849, 6.088, 11.213], [1.344, 4.662, 8.95], [6.353, 4.644, 7.937], [8.553, 8.902, 7.182], [1.178, 3.319, 12.048], [1.719, 0.686, 8.282], [10.183, 0.434, 11.901], [7.61, 6.464, 11.872], [9.753, 9.65, 11.114], [4.975, 1.514, 9.733], [0.559, 8.643, 11.24], [2.967, 1.622, 5.712], [2.766, 3.223, 5.401], [8.082, 9.222, 8.68], [2.188, 3.916, 7.77], [7.64, 7.885, 9.558], [1.817, 8.531, 12.283], [8.873, 7.211, 5.153], [7.969, 4.474, 8.147], [9.904, 9.843, 5.141], [2.728, 4.519, 6.355], [9.932, 5.281, 11.914], [0.227, 0.651, 5.682], [0.451, 7.987, 6.523], [4.494, 1.259, 5.219], [9.109, 2.826, 11.456], [9.292, 9.842, 9.566], [7.948, 4.305, 9.757], [3.074, 8.454, 9.015], [1.566, 1.506, 9.638], [5.784, 8.229, 11.518], [8.563, 2.838, 5.759], [2.11, 6.952, 12.395], [8.208, 5.837, 5.73], [7.554, 1.724, 9.525], [2.876, 1.287, 7.306], [3.794, 2.296, 11.966], [8.455, 3.114, 7.373], [5.592, 3.574, 5.625], [2.269, 4.991, 10.213], [9.53, 8.482, 5.969], [0.432, 0.506, 7.298], [6.58, 5.996, 5.682], [1.726, 0.815, 5.02], [3.208, 7.294, 10.182], [4.114, 5.325, 6.616], [0.811, 6.047, 8.309], [7.326, 1.817, 5.344], [7.329, 7.846, 11.147], [6.433, 2.737, 11.585], [5.158, 1.752, 11.313], [4.689, 9.365, 11.116], [1.43, 6.865, 7.057], [7.755, 2.915, 10.608], [1.761, 5.754, 5.906], [8.668, 5.692, 12.859], [0.089, 3.932, 9.644], [8.563, 4.352, 5.074], [3.164, 9.39, 11.776], [5.712, 1.647, 7.458], [4.428, 9.265, 9.502], [5.797, 2.002, 5.887], [8.405, 8.932, 11.862], [2.737, 7.598, 7.687], [9.898, 2.016, 5.378], [7.04, 3.313, 22.138], [8.514, 10.312, 23.523], [7.274, 1.893, 16.042], [8.516, 3.312, 23.523], [0.677, 8.562, 22.42], [8.449, 8.73, 19.605], [-0.69, 5.06, 23.89], [1.79, 6.812, 22.135], [8.396, 1.557, 20.096], [4.511, 6.814, 21.941], [7.369, 1.564, 23.951], [2.118, 5.062, 23.949], [7.038, 6.815, 22.139], [5.63, 1.582, 20.303], [4.362, 3.268, 19.817], [9.224, 1.537, 16.154], [-0.691, 8.563, 23.894], [5.618, 8.487, 20.276], [4.51, 10.312, 21.942], [-0.904, 10.402, 19.757], [0.951, 1.359, 16.424], [9.488, 6.939, 19.865], [-0.737, 3.312, 21.935], [4.558, 1.562, 23.898], [1.792, 3.312, 22.135], [7.369, 8.564, 23.952], [3.264, 3.311, 23.525], [3.278, 1.488, 19.37], [5.927, 1.564, 22.427], [2.117, 1.563, 23.948], [8.801, 0.47, 17.843], [2.82, 6.706, 18.342], [5.929, 5.063, 22.425], [-0.671, 3.295, 15.438], [4.28, 6.78, 19.78], [4.541, 10.263, 19.841], [-0.739, 10.311, 21.936], [5.681, 5.029, 20.258], [-0.739, 6.813, 21.936], [7.37, 5.065, 23.95], [1.054, 9.865, 15.494], [5.925, 8.564, 22.428], [0.679, 5.061, 22.42], [0.413, 8.492, 20.31], [1.543, 5.09, 18.456], [1.287, 3.444, 15.717], [8.193, 5.122, 20.11], [3.261, 10.312, 23.526], [3.184, 8.76, 19.721], [2.469, 3.381, 17.465], [0.471, 1.648, 20.28], [9.419, 3.307, 19.905], [0.678, 1.563, 22.419], [8.514, 6.813, 23.523], [8.234, 6.545, 18.231], [4.558, 5.062, 23.895], [0.251, 6.916, 18.277], [3.262, 6.811, 23.525], [4.513, 3.312, 21.941], [1.664, 8.435, 18.462], [1.525, 9.364, 13.624], [0.338, 5.118, 20.21], [2.116, 8.562, 23.947], [3.116, 4.809, 19.868], [-0.691, 1.563, 23.891], [7.633, 8.148, 16.018], [0.193, 3.26, 18.359], [-0.119, 8.351, 15.784], [1.501, 1.696, 18.445], [1.789, 10.313, 22.136], [7.038, 10.313, 22.139], [4.557, 8.562, 23.9], [2.365, 9.223, 16.775], [6.887, 8.441, 18.019], [2.297, 2.273, 14.12], [7.119, 5.115, 16.679], [6.773, 3.744, 15.078], [3.227, 3.717, 13.35], [4.719, 3.637, 14.279], [5.599, 3.567, 18.262], [9.641, 0.193, 14.836], [5.665, 6.554, 18.342], [0.819, 5.226, 16.541], [6.902, 1.598, 18.348], [6.972, 5.044, 18.57], [9.173, 6.712, 14.014], [8.634, 8.837, 14.347], [0.748, 10.3, 18.532], [5.653, 10.28, 18.209], [7.882, 4.477, 13.506], [1.659, 1.245, 11.733], [2.218, 4.783, 14.361], [9.457, 6.395, 16.287], [5.384, 0.195, 11.785], [8.101, 3.51, 18.322]]}, "run_times": ["melt and quench of 2 cells with the learned potential PET-MAD, 64 runs (167 atoms): 2,083 to 6,681 s each on 4 vCPUs (AMD EPYC, Intel Xeon).", "r²SCAN relaxation, 128 runs (167 atoms): 107 to 625 s each on 16 vCPUs (AMD EPYC, Intel Xeon).", "HSE06 single point, 4 runs (167 atoms): 434 to 575 s each on 16 vCPUs (AMD EPYC)."]}